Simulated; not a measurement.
{"formula": "Hg2RhV2S6", "space_group": "C2/m", "property": "relaxed structure and formation energy", "method": {"name": "r²SCAN+rVV10", "program": "dft"}, "notes": ["A learned potential took the relaxation's first steps, and DFT finished it. No distortion of lower symmetry was looked for, except any that an order of spins or orbitals brings, so the crystal may be unstable against one.", "The values with spin–orbit coupling rest on a further run, with no atom moved and the spins started along c. All the others leave it out.", "The hull is built from a list of measured and predicted phases of these elements, in the same method. Most of those were relaxed by a learned potential and then loosely by DFT, which in a few left the potential's cell as it was.", "In our tests the cohesive energies of 22 transition metals missed by 0.4 eV per atom on average, and a compound carries its elements' errors in proportion.", "The states at the Fermi level are averaged over about 0.1 eV.", "A label such as S1 counts that element's sites, in the structure's order.", "Our list of phases has no other structure of this formula, so none was compared.", "Without a U, r²SCAN+rVV10 can turn an insulating sulfide or selenide with moments into a metal, as r²SCAN did GaV₄S₈ in our tests, though most such metals had no gap in HSE06 either.", "r²SCAN+rVV10 can give a metal moments that are too large, or that the real one lacks, and can choose the wrong order."], "caution": "Some of these results are doubtful; see the notes after them.", "values": {"formation_energy_eV_per_atom": -0.667, "energy_above_hull_meV_per_atom": 122, "cohesive_energy_eV_per_atom": 3.91, "band_gap_eV": 0.0, "states_at_fermi_level_per_eV_per_atom": 0.33, "unenhanced_sommerfeld_coefficient_mJ_per_K2_per_mol_of_atoms": 0.78, "density_g_per_cm3": 5.54, "volume_Å3_per_atom": 21.74, "magnetic_order": "ferromagnetic", "kind_of_order_is_decided_in_this_method": false, "net_moment_μB_per_formula_unit": 1.66, "formation_energy_with_spin_orbit_eV_per_atom": -0.661, "band_gap_with_spin_orbit_eV": 0.0, "states_at_fermi_level_with_spin_orbit_per_eV_per_atom": 0.33, "dimensions_of_bonding": 3, "is_polar": false, "nearest_neighbours_Å": {"V–S": 2.31, "Rh–S": 2.38, "Hg–Hg": 2.77}, "neighbours": {"Hg": "2 Hg at 2.77 Å and 2 S at 3.01 Å [2 more S at 3.74 Å]", "Rh": "6 S (4 at 2.38 and 2 at 2.41 Å) and 4 V at 3.13 Å [RhS₆ octahedron, angles 84 to 96°]", "V": "6 S (4 at 2.31 and 2 at 2.46 Å), 1 V at 2.92 Å and 2 Rh at 3.13 Å [VS₆ octahedron, angles 80 to 102°]", "S1": "2 V at 2.31 Å and 1 Rh at 2.41 Å", "S2": "2 V at 2.31 and 2.46 Å, 1 Rh at 2.38 Å and 1 Hg at 3.01 Å"}, "lowest_mixture_of_other_formulas": [{"formula": "V3S4", "space_group": "C2/m", "share_of_atoms": 0.424, "formation_energy_eV_per_atom": -1.323, "structure_is_from": "the Materials Project"}, {"formula": "HgS", "space_group": "P3_221", "share_of_atoms": 0.333, "formation_energy_eV_per_atom": -0.242, "structure_is_from": "the Materials Project"}, {"formula": "Rh2S3", "space_group": "Pbcn", "share_of_atoms": 0.227, "formation_energy_eV_per_atom": -0.647, "structure_is_from": "the Materials Project"}, {"formula": "Hg", "share_of_atoms": 0.015}], "energy_above_that_mixture_meV_per_atom": 122}, "structure": {"cell": {"a": 5.533, "b": 10.229, "c": 8.748, "beta": 104.98}, "sites": [["Hg", "4g", 0, 0.2466, 0], ["Rh", "2c", 0, 0, 0.5], ["V", "4h", 0, 0.3572, 0.5], ["S", "4i", 0.4097, 0, 0.6826], ["S", "8j", 0.0974, 0.1732, 0.3443]], "relaxed_in": "r²SCAN+rVV10", "before_relaxation": {"source": "a calculated one from the Alexandria database", "space_group": "C2/m", "cell": {"a": 5.523, "b": 10.203, "c": 9.23, "beta": 103.98}, "sites": [["Hg", "4g", 0, 0.2484, 0], ["Rh", "2c", 0, 0, 0.5], ["V", "4h", 0, 0.3621, 0.5], ["S", "4i", 0.4045, 0, 0.6765], ["S", "8j", 0.1026, 0.1764, 0.3526]]}}, "notes_on_the_results": {"notes": ["Through its 6 S, Rh shares edges with 6 V. Through its 6 S, V shares edges with 3 Rh and 3 V. That count leaves out Hg.", "The formation energy is relative to solid Hg, fcc Rh, bcc V and orthorhombic S₈.", "The magnetic order is undecided, since the lowest states are too close to rank with confidence."], "on_the_method": {"known_error": "On compounds with a large volume per atom in our tests, it missed measured formation enthalpies by 0.06 eV per atom and volumes by 1.7% on average. Its competing phases and elements may have used any of our builds. Put on one zero, their energies agreed within 0.13 meV per atom in nine of ten, but about one magnetic run in fifty ended in another state."}}, "run_times": {"relaxation_and_ground_state": ["The learned potential PET-OMat, first guess at the structure, which DFT may not use (11 atoms): 13 s on 4 vCPUs (Intel Xeon).", "r²SCAN+rVV10 single point (11 atoms, 45 k-points, spin-polarised): 23 s on 4 vCPUs (Intel Xeon).", "r²SCAN+rVV10 single point, 15 runs (light settings): from 11 s (11 atoms, 160 k-points) to 53 s (22 atoms, 80 k-points, spin-polarised) on 16 vCPUs, summing to 6.3 min.", "r²SCAN+rVV10 relaxation, 7 runs: from 19 s (11 atoms, 180 k-points, 9 steps) to 1.7 min (22 atoms, 225 k-points, spin-polarised, 6 steps) on 16 vCPUs (Intel Xeon), summing to 6.7 min.", "r²SCAN+rVV10 single point with band energies (11 atoms, 450 k-points, bands at 295 k-points, spin-polarised): 77 s on 16 vCPUs (Intel Xeon).", "r²SCAN+rVV10 single point with density of states (11 atoms, 81 k-points, 648-point k-mesh for the density of states, spin-polarised): 22 s on 16 vCPUs (Intel Xeon).", "r²SCAN+rVV10+SOC single point with density of states (11 atoms, 81 k-points, 648-point k-mesh for the density of states): 75 s on 16 vCPUs (Intel Xeon).", "Together these used 4.3 vCPU-hours."]}}